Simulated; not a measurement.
{"step": "Si2H6* → SiH3SiH2* + H*", "covered_by": "Me-amd*, 4 in the cell, or 2.5 a nm²", "abbreviations": {"Me-amd": "N,N'-dimethylacetamidinate, C4H9N2"}, "face": "Ir(111)", "about": "Part of a network of reactions for the thermal atomic layer deposition of Ir on itself. The slab was cut from the crystal at rev-vdW-DF2's lattice (a = 3.859 Å), and is 11.1 Å thick, with its lowest 67% of atoms held. In rev-vdW-DF2's tests of this slab with Cl, CO and an adatom, a finer k-mesh than the energies' moved an energy of adsorption by up to 0.02 eV (1.0%), a wider cell (where the site was the same) by 0.05 eV (2.3%), and more held layers by 0.06 eV (2.9%), where the percentages are of those energies' mean size.", "method": "Plane-wave PAW DFT in our DFT code. rev-vdW-DF2 made the structures and vibrations, from starts that learned potentials proposed, and r²SCAN+rVV10, optB88-vdW and RPBE are single points on those structures. optB88-vdW is close kin to rev-vdW-DF2, so their agreement shows little. RPBE has no dispersion, so it binds large fragments too weakly, to the slab and to each other. A star marks what is adsorbed. Energies are electronic, with no zero-point energy unless they say so. PET-MAD ran with D3 dispersion. The slab is Ir150, with its lowest 100 atoms held, in a cell of 1.61 nm² by 30 Å, with a dipole correction. Its k-mesh is 2×2 shifted for structures and 3×3 shifted for energies, which are extrapolated from a Gaussian smearing of 0.2 eV. Each energy had a search for lower electronic states. rev-vdW-DF2's also tested for a magnet, and the other methods have spin only where it found one. In a bond or a structure the slab's atoms are marked (s) and the layer's (l), and z is from the slab's highest atom under the layer alone. Atoms count as bonded within 1.22 times the sum of their covalent radii plus 0.1 Å, and hollows of different stacking aren't told apart. Wavenumbers are with the slab held still, so by the reduced mass the stretch of a bond to one of its atoms is too low, by up to about half where that atom is much the lighter. The layer is held still too, so the stretch of a heavy atom's bond to one of its light atoms can be several times too low. The layer's copies are spectators, and whatever the equation names is added to them. Every structure has that same count, which stay whole on the slab but are arranged anew, and its energy is taken against the layer alone, as its own search arranged it, which needn't be the lowest way. What is added can squeeze the spectators into the rest of a small cell, which can cost more than on a wide face at this coverage. Only a metal atom that is added, bare or in a complex, may bond to spectators, and not if one of its ligands is their like. Any other bond to one counts as another species, and so as another step. Whether such a layer would form, or last at a process's temperature, isn't tested here. Each reactant and product is at its lowest found, in a cell of its own with the whole layer. But Si2H6* was sought by landing the free molecule, so a lower form may lie behind a barrier. A path may pass through such a form, and the values still count from the given one.", "the_layer_alone_in_rev-vdW-DF2": {"copies_by_their_bonds": {"N to 1 Ir (×2)": 4}}, "search": "The learned potential PET-MAD began 18 scans and 40 guesses with the bonds half made, tried tops in 64 further arrangements of the spectators, and refined the lowest. DFT tried 2 of its lowest paths, and a lower one may exist. Moves between sites, of the spectators too, are taken to be faster than the step.", "known_errors": ["Against 15 barriers of small molecules on Ru, Rh, Ir and NiAl, derived from measurements (three are those of functionals that match molecular beams, one of them RPBE), the mean absolute error was 0.41 eV (46% of the mean size) in rev-vdW-DF2, 0.50 (55%) in r²SCAN+rVV10, 0.35 (39%) in optB88-vdW and 0.16 (18%) in RPBE. On average rev-vdW-DF2 put the 7 from the gas 0.56 eV (77%) too low, the 5 splittings on the surface 0.29 eV (31%) too low and the 3 recombinations 0.28 eV (22%) too high. In rev-vdW-DF2, 29 differences between them of over 0.2 eV (0.87 on average) were 58% off, and 86% had the right sign. So rev-vdW-DF2 missed our pass mark (0.2 eV and 25%, with differences under 50% off and 85% right in sign). RPBE met it. Trends between faces are barely tested. No measured case had a halogen, a precursor or a large ligand, or was on Mo or a silicide.", "That check is of clean faces. Among spectators only two values were checked, water's binding among O on Ru and CO's barrier to burning among O on Rh (with 0.44 of a layer, against the measured 0.5), and the mean absolute error was 0.18 eV (20% of the mean size) in rev-vdW-DF2, 0.33 (37%) in r²SCAN+rVV10, 0.18 (21%) in optB88-vdW and 0.27 (30%) in RPBE. These are too few for a pass.", "A lower arrangement may exist. A fragment that is no step's reactant has seldom had such a start.", "Of 161 random states and tops on covered faces, a search twice as long from another seed found one lower by over 0.1 eV for 29 (18%), by 1.12 eV at most, and only a higher one for 25. It found one for 1 of the 2 that had none.", "In 14 random cases with no spin in the narrower cells, VASP's r²SCAN+rVV10 gave the saddles' heights over their two ends within 0.008 eV of this program's on average (1.0% of their mean size), and 0.04 eV at worst."], "outcome": "The top is a saddle that was converged on DFT's forces, with a negative curvature along its mode. DFT relaxations from its two sides gave the structures before and after it. Those could stop at 0.05 eV/Å, so either may be a shelf and no true minimum. The saddle's mode hardly changes the reacting Si–H distance, so it's mainly another motion, such as a turn, a slide or an approach to the slab.", "top_above_the_reactants_eV": {"covered": {"rev-vdW-DF2": 0.28, "r²SCAN+rVV10": 0.18, "optB88-vdW": 0.34, "RPBE": 0.67, "range": "0.49 eV, 133% of their mean size (0.16 eV without RPBE)"}}, "top_above_the_free_molecule_eV": {"covered": {"rev-vdW-DF2": -0.17, "r²SCAN+rVV10": -0.3, "optB88-vdW": -0.26, "RPBE": 1.04, "range": "1.34 eV, 303% of their mean size (0.13 eV without RPBE)", "signs": "differ, but only by RPBE's"}}, "top_above_the_products_eV": {"covered": {"rev-vdW-DF2": 2.41, "r²SCAN+rVV10": 2.7, "optB88-vdW": 2.24, "RPBE": 2.22, "range": "0.48 eV, 20% of their mean size (0.46 eV without RPBE)"}}, "reaction_energy_eV": {"covered": {"rev-vdW-DF2": -2.13, "r²SCAN+rVV10": -2.52, "optB88-vdW": -1.9, "RPBE": -1.54, "range": "0.98 eV, 48% of their mean size (0.62 eV without RPBE)", "signs": "agree"}}, "rates": {"about": "By transition-state theory, at kT/h over the highest in free energy of the top and the two sides, with no tunnelling, diffusion or count of equivalent paths. Where two fragments meet, a constant is per site, and is to be multiplied by both coverages. The adsorbate's atoms vibrate harmonically on a rigid slab, with imaginary modes and those under 50 cm⁻¹ raised to that, which understates the entropy of what is loosely bound. They leave out the layer's own vibrations and the entropy of its arrangements.", "°C": [200, 300, 400], "forward": {"rev-vdW-DF2_zero_point_change_to_the_top_eV": -0.03, "rev-vdW-DF2_prefactor_over_the_top_at_300_°C_per_s": "1.5e+11", "log10_rate_constant_per_s": {"rev-vdW-DF2": [8.5, 9.0, 9.3], "r²SCAN+rVV10": [9.5, 9.8, 10.0], "optB88-vdW": [7.9, 8.5, 8.9], "RPBE": [4.3, 5.5, 6.3], "range": [5.2, 4.3, 3.7], "range_without_RPBE": [1.6, 1.3, 1.1]}}, "backward": {"rev-vdW-DF2_zero_point_change_to_the_top_eV": -0.01, "rev-vdW-DF2_prefactor_over_the_top_at_300_°C_per_s": "6.5e+12", "log10_rate_constant_per_s": {"rev-vdW-DF2": [-12.8, -8.3, -5.2], "r²SCAN+rVV10": [-15.9, -10.9, -7.3], "optB88-vdW": [-10.9, -6.8, -3.9], "RPBE": [-10.7, -6.6, -3.7], "range": [5.2, 4.3, 3.6], "range_without_RPBE": [5.0, 4.1, 3.4]}}, "from_the_gas": {"about": "Of an ideal gas that is trapped at every collision, and then either leaves or takes this step, on 15 sites a nm². It assumes a free way to where the path begins, which may be a ready hole in the layer, so the real chance may be orders of magnitude lower.", "collisions_per_site_and_s_at_10_Pa": [10000.0, 9300.0, 8600.0], "log10_chance_per_collision_if_the_way_in_is_free": {"rev-vdW-DF2": [-2.3, -2.5, -2.6], "r²SCAN+rVV10": [-1.0, -1.4, -1.6], "optB88-vdW": [-1.4, -1.7, -1.9], "RPBE": [-15.1, -13.1, -11.6], "range": [14.1, 11.7, 10.0], "range_without_RPBE": [1.3, 1.1, 1.0]}}}, "in_rev-vdW-DF2": {"apart": {"Si2H6*": "it lies clear of the slab", "H*": "H to 1 Ir", "SiH3SiH2*": "Si to 2 Ir; H to 1 Ir"}, "along_the_path": {"before": {"eV_against_the_top_on_the_structures_mesh": -0.24, "parting_Si1–H4_Å": 1.49, "bonded": "it lies clear of the slab"}, "top": {"eV_against_the_top_on_the_structures_mesh": 0.0, "parting_Si1–H4_Å": 1.55, "bonded": "H to 1 Ir"}, "after": {"eV_against_the_top_on_the_structures_mesh": -2.43, "parting_Si1–H4_Å": 2.84, "bonded": "Si to 3 Ir; H to 1 Ir (×2); H to 3 Ir"}}, "at_the_top": {"bonds_to_the_slab_Å": {"H4–Ir(s)": [1.94]}, "own_bonds_Å": {"Si1–H2": 1.49, "Si1–H3": 1.5, "Si1–H4": 1.55, "Si1–Si5": 2.37, "Si5–H6": 1.5, "Si5–H7": 1.5, "Si5–H8": 1.5}, "bader_charge_e": -0.01, "bader_charges_e": {"Si1": 1.94, "H2": -0.65, "H3": -0.64, "H4": -0.55, "Si5": 1.85, "H6": -0.66, "H7": -0.65, "H8": -0.66}, "work_function_eV": {"the_layer_alone": 3.1, "with_it": 3.25}, "wavenumbers_cm-1": "53i 57 80 107 130 181 268 393 430 437 594 603 723 820 856 896 915 921 1629 2113 2120 2128 2134 2163", "to_the_nearest_spectators_Å": ["H2–H(l) 2.19", "Si1–H(l) 2.75", "Si5–H(l) 2.83"], "structure_Å": "Si1 0.00 0.00 3.03; H2 -1.41 -0.28 3.42; H3 0.72 -1.27 2.72; H4 0.00 0.96 1.81; Si5 1.00 1.13 4.85; H6 -0.03 1.90 5.63; H7 2.05 2.11 4.41; H8 1.65 0.18 5.80; Ir(s) -0.39 1.23 -0.07; H(l) -2.53 -1.75 2.25; H(l) -1.75 2.13 3.14; H(l) 3.18 -0.34 3.81"}}, "notes": ["Some of the clean face's values are from a cell of another width.", "Past the top further bonds part, to give SiH3SiH* + 2 H*, so the path doesn't end at the equation's products.", "In RPBE the reactant lies above the free molecule at this structure, so barriers and rates from that state mean little there."], "doubts": ["Some of these results are doubtful; see the notes after them."], "notes_on_the_results": {"doubts": ["On PET-MAD 37 of 56 starts of Si2H6* broke up, so it may split where it reaches the slab, as most of those starts put it in a ready hole in the layer. Its state is only the lowest that stayed whole."]}, "run_times": ["a search for a fragment's layers with the learned potential PET-MAD (270 atoms): 10,262 s on 16 vCPUs (AMD EPYC).", "anneals by molecular dynamics, and relaxations with a learned potential, and not DFT (210 atoms): 48 s on one shared H100.", "relaxations with a learned potential, and not DFT (210 atoms): 1 s on one shared H100.", "rev-vdW-DF2 relaxation of a slab in our DFT code, 4 runs (210 atoms): 426 to 557 s each on 16 vCPUs (AMD EPYC).", "rev-vdW-DF2 single point on a slab in our DFT code, with a search for lower electronic states, 2 runs (210 to 218 atoms): 1,086 to 1,200 s each on 32 vCPUs (AMD EPYC, Intel Xeon).", "a search for a fragment's poses with the learned potential PET-MAD (158 atoms): 569 s on 16 vCPUs (AMD EPYC).", "a search for a fragment's poses among spectators with the learned potential PET-MAD (218 atoms): 1,754 s on 16 vCPUs (Intel Xeon).", "a search for a step's saddles with the learned potential PET-MAD (218 atoms): 3,746 s on 16 vCPUs (Intel Xeon).", "rev-vdW-DF2 search for a saddle and its ends in our DFT code, with the learned potential PET-MAD choosing the steps (218 atoms): 11,198 s on 16 vCPUs (Intel Xeon).", "r²SCAN+rVV10 single point on a slab in our DFT code, with a search for lower electronic states, 2 runs (210 to 218 atoms): 473 to 612 s each on 32 vCPUs (AMD EPYC, Intel Xeon).", "optB88-vdW single point on a slab in our DFT code, with a search for lower electronic states, 2 runs (210 to 218 atoms): 174 to 194 s each on 32 vCPUs (AMD EPYC, Intel Xeon).", "RPBE single point on a slab in our DFT code, with a search for lower electronic states, 2 runs (210 to 218 atoms): 146 to 217 s each on 32 vCPUs (AMD EPYC, Intel Xeon).", "rev-vdW-DF2 single point on a slab in our DFT code, with a search for lower electronic states (210 atoms): 254 s on 16 vCPUs (Intel Xeon).", "rev-vdW-DF2 force constants of an adsorbate by finite differences in our DFT code, 2 runs (218 atoms): 1,345 to 2,972 s each on 16 vCPUs (AMD EPYC, Intel Xeon)."]}